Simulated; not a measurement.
{"formula": "La2Pt3AgAs4", "space_group": "P-4m2", "property": "orbital make-up of the electronic states", "method": {"name": "r²SCAN, with Löwdin's projections of the states", "program": "our DFT code", "known_error": "In our tests on 61 crystals, our DFT code and VASP agreed within 0.05 eV on a centre and 1 point on a share nine times in ten, but another choice of orbitals often changes a share by 10 to 60% of itself, and typically moves a centre by 0.1 eV, or by 0.3 for an early metal's d and 0.7 for a metal's p."}, "notes": ["Our DFT code projects the states on free atoms' orbitals, made orthogonal by Löwdin's method, and our own script averages over energy, so counts and shares are approximate.", "A shell's centre is the mean energy of the middle 80% of its filled states, over all its element's atoms, and its marks are the means around their 10% and 90% points. Its count includes its share of the bonds, so a formally empty shell has one too.", "Energies are from the Fermi level, and states are counted down to −12 eV, or −17 for La 5d, As 4s and As 4p. A shell may have gaps between its marks, so its centre is a mean and needn't be a level. Weight in a distant band can pull a mark far out, and the centre too.", "Densities of states are of both spins, and are converged to about 5%, except beside narrow peaks and in dips. Those at the Fermi level are averaged over about 0.1 eV, so beside a steep edge they take in its tail.", "The rest of the states lies in shells that aren't named, such as most elements' outer s, or in no orbital, as between the atoms. Most metals' empty p shells aren't projected on, so their neighbours' counts and shares take in part of that weight.", "The d shell of La is wide enough to take in part of the neighbours' states, so its weight in the filled states and at the Fermi level can be too high.", "The f shell of La is empty in the free atom, so its count is mixed in from other states, and its weight in the filled states and at the Fermi level depends much on the projection.", "These states are calculated without spin–orbit coupling, which would split Pt 5d."], "values": {"filled_shells": {"La 5d": {"electrons_per_atom": 2.1, "centre_eV": -3.2, "lower_mark_eV": null, "upper_mark_eV": -0.7}, "La 4f": {"electrons_per_atom": 0.2, "centre_eV": -1.95, "lower_mark_eV": -5.3, "upper_mark_eV": -0.3}, "Pt 5d": {"electrons_per_atom": 8.8, "centre_eV": -3.97, "lower_mark_eV": -6.1, "upper_mark_eV": -1.7}, "Ag 4d": {"electrons_per_atom": 9.6, "centre_eV": -5.5, "lower_mark_eV": -6.4, "upper_mark_eV": -3.8}, "As 4s": {"electrons_per_atom": 1.6, "centre_eV": -11.79, "lower_mark_eV": -13.2, "upper_mark_eV": -4.7}, "As 4p": {"electrons_per_atom": 3.6, "centre_eV": -4.33, "lower_mark_eV": -6.9, "upper_mark_eV": -1.1}}, "states_at_the_fermi_level_per_eV_per_atom": 0.27, "mean_states_per_eV_per_atom_in_ranges_from_the_fermi_level": {"−1.5 to 0 eV": 0.43, "−0.3 to 0 eV": 0.27, "0 to 0.3 eV": 0.27, "0 to 1.5 eV": 0.44}, "shares_at_the_fermi_level_percent": {"As 4p": 34, "Pt 5d": 24, "La 5d": 21, "La 4f": 7, "As 4s": 4, "Ag 4d": 2, "the rest": 7}, "states_at_the_fermi_level_per_eV_per_atom_of_its_element": {"La 5d": 0.28, "La 4f": 0.089, "Pt 5d": 0.22, "Ag 4d": 0.059, "As 4s": 0.026, "As 4p": 0.23}}, "structure": {"cell": {"a": 4.516, "c": 9.903}, "sites": [["La", "2g", 0, 0.5, 0.2537], ["Pt", "1a", 0, 0, 0], ["Pt", "2g", 0, 0.5, 0.6121], ["Ag", "1b", 0.5, 0.5, 0], ["As", "1c", 0.5, 0.5, 0.5], ["As", "1d", 0, 0, 0.5], ["As", "2g", 0, 0.5, 0.8634]], "relaxed_in": "r²SCAN", "starting_structure": "a calculated one from the Alexandria database"}, "ground_state": {"method": "r²SCAN", "program": "our DFT code", "energy_above_hull_meV_per_atom": 110, "magnetic_order": "none"}, "notes_on_the_results": {"notes": ["Part of La 5d lies far down, among the s bands, which pull its lower mark down to −9.3 eV, so that isn't given as a value.", "Within 1.5 eV of the Fermi level the density of states, per eV and atom and averaged over about 0.1 eV, is highest (1.12) at the upper end of that range. Within 1.5 eV of the Fermi level it is lowest (0.24) at +0.10 eV."]}, "run_times": {"this_property": ["Our DFT code, r²SCAN single point with density of states (10 atoms, 256 k-points, 1,575-point k-mesh for the density of states): 24 s on 16 vCPUs (AMD EPYC)."]}}